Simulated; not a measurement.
{"property": "XPS core-level shifts at a defect", "host": "monoclinic ZrO₂", "formula": "ZrO2", "space_group": "P2_1/c", "defect": "Hf on a site of Zr next to Sc on a site of Zr", "symbol": "Hf_Zr–Sc_Zr(-1)", "charge": -1, "series": ["Core-level shifts of Hf in monoclinic ZrO₂", "Core-level shifts of Sc in monoclinic ZrO₂", "Core-level shifts of the host's atoms around a guest on a site of Zr next to Sc on a site of Zr in monoclinic ZrO₂"], "method": "Every value is calculated by DFT, and not measured, in the plane-wave PAW program VASP 6.6.1. The cell has 144 sites, on a lattice from r²SCAN in our DFT code, with one mean-value k-point, a cutoff of 410 eV and the PAW files Hf_sv_GW, O, Sc_sv and Zr_sv. The start is the lowest state of this charge in an earlier search of many sites, shapes and spins, in r²SCAN and HSE06. Its relaxation is in the meta-GGA r²SCAN, as a closed shell. That state's bonds, charges and core levels are used to choose at most three atoms, within 5.5 Å of the defect. On that structure, r²SCAN, the screened hybrid HSE06 and the GGA PBEsol give each one's binding energy as the difference of two total energies (ΔSCF), without and with a whole core hole. Its electron leaves the cell, the valence electrons relax, and the atoms and the other core electrons are held. The hole has no spin, and there is no spin–orbit coupling. Such an energy holds a constant of the PAW file, so only its shift is given, from a reference in the same supercell. Our own code aligns each cell with the perfect one by its far atoms' core levels, and takes out the potential of a charged defect's images, as Kumagai and Oba's point charges (Phys. Rev. B 89, 195205) in the crystal's calculated static permittivity. Bader charges are from critic2, with the smooth valence density summed in the whole density's basins, so they can differ from all-electron ones. The warm-ups start from neutral atoms' density, which in a charged cell draws a harmless warning from VASP's mixer (BRMIX).", "definitions": "A positive shift is to a higher binding energy. It's that between two peaks of one sample, with one Fermi level, in the limit of few defects. A defect that moves the Fermi level also moves all the peaks together, which isn't counted. A charged defect's own potential is counted, with no screening by free carriers or by a nearby defect of the other sign. The initial-state part is from the Kohn–Sham core level in the ground state, and the screening part is the rest, which is negative where the electrons screen the hole better than at the reference. The final state is the one that an SCF with a closed shell reached, and there are no satellites, widths or intensities. Few atoms lie beside a dilute defect, so a shift doesn't show that its peak could be seen. A small v is a vacancy.", "lab_check": "This method missed its lab check, whose mark was a mean miss of 25%. On 36 shifts of a host's atom with one or two known bonds changed, r²SCAN's mean miss was 0.63 eV, or 56% of the measured shifts' mean size (59% in HSE06 and 52% in PBEsol). Of the 34 that were measured at 0.3 eV or more, it gave 33 the right sign and 1 almost no shift, but it gave the smaller shift of Si–H in silicon the wrong sign. All are lines of O, C, Si, Ge or As, so no metal's line was checked, and none was measured at a lone defect in a bulk crystal. They are of the same bond at a surface, at an interface or in a film, where its strain, screening and charge differ. Our shift was too large in 13 of the 14 where our defect was charged (mostly O–H), and too small in 15 of the 22 where it was neutral. On 6 shifts between two forms of a guest, mostly in heavily doped or implanted samples, r²SCAN's mean miss was 2.55 eV (89%), with every sign right. Most of that miss is from two shifts in SiO₂ between forms of opposite charge, which it made about 2.5 times too large.", "known_error": "In our tests in r²SCAN, a cell about twice as large moved 35 shifts at 16 charged defects by a mean 0.02 eV (1.5% of their mean size) and at most 0.08, and 12 shifts at 6 neutral ones by a mean 0.04 eV (6%) and at most 0.15, at a deep defect in silicon. A cutoff of 600 eV with harder PAW files for the light elements moved 20 shifts by a mean 0.01 eV (0.7%). Like atoms' core levels in the perfect cells differ by up to 0.04 eV, and mostly by under 0.01, so a shift of under 0.1 eV means little. Searching 61 defects again, with three times the random moves, found a lower state at 7 of their 183 stable charges (4%).", "notes": ["In our tests on a few gas molecules, this PAW file for Hf, with its frozen core, made Hf 4f shifts from the HfO₂ molecule's line about 0.3 eV (19%) larger than all-electron ΔSCF's in PySCF."], "lines": [{"line": "Hf 4f", "atom": "Hf1", "which": "the defect's own Hf", "neighbours_in_r²SCAN": "7 O at 2.06 to 2.26 Å", "Bader_charge_in_r²SCAN_e": 2.65, "against": "the line of Hf_Zr(0) in the same crystal", "shift_eV": {"r²SCAN": -0.19, "HSE06": -0.19, "PBEsol": -0.18}, "agreement_between_methods": "The three methods agree on the sign. They span 0.01 eV, or 5% of their mean size.", "parts_in_r²SCAN_eV": {"initial_state": -0.18, "screening": -0.01}, "alignment_and_images_included_in_r²SCAN_eV": -0.23, "reference_sites_in_r²SCAN": [{"neighbours": "7 O at 2.04 to 2.25 Å", "Bader_charge_e": 2.65}]}, {"line": "Sc 2p", "atom": "Sc2", "which": "the defect's own Sc", "neighbours_in_r²SCAN": "7 O at 2.07 to 2.33 Å", "Bader_charge_in_r²SCAN_e": 2.11, "against": "the line of Sc_Zr(-1) in the same crystal", "shift_eV": {"r²SCAN": 0.01, "HSE06": 0.01, "PBEsol": -0.01}, "agreement_between_methods": "The three methods agree that it's within 0.1 eV of zero. They span 0.02 eV.", "parts_in_r²SCAN_eV": {"initial_state": 0.01, "screening": 0.0}, "alignment_and_images_included_in_r²SCAN_eV": -0.01, "reference_sites_in_r²SCAN": [{"neighbours": "7 O at 2.07 to 2.33 Å", "Bader_charge_e": 2.11}]}, {"line": "O 1s", "atom": "O12", "which": "the O whose bonds the defect changes most, or one of several such, which is on or near a site of its own, 2.2 Å from the nearest part of the defect", "neighbours_in_r²SCAN": "2 Zr at 2.13 to 2.24 Å, 1 Hf at 2.20 Å and 1 Sc at 2.21 Å", "Bader_charge_in_r²SCAN_e": -1.36, "against": "the line of O on the same kind of site in the perfect crystal", "shift_eV": {"r²SCAN": -0.38, "HSE06": -0.41, "PBEsol": -0.37}, "shift_from_the_mean_line_of_all_its_sites_eV": {"r²SCAN": -0.15, "HSE06": -0.16, "PBEsol": -0.15}, "agreement_between_methods": "The three methods agree on the sign. They span 0.04 eV, or 10% of their mean size.", "parts_in_r²SCAN_eV": {"initial_state": -0.41, "screening": 0.03}, "alignment_and_images_included_in_r²SCAN_eV": -0.24, "reference_sites_in_r²SCAN": [{"is_this_atom's": true, "share": 0.5, "neighbours": "4 Zr at 2.15 to 2.27 Å", "Bader_charge_e": -1.36, "shift_from_the_mean_eV": 0.22}, {"share": 0.5, "neighbours": "3 Zr at 2.05 to 2.16 Å", "Bader_charge_e": -1.3, "shift_from_the_mean_eV": -0.22}]}], "structure_in_r²SCAN": {"shape": "One Hf lies on a 7-fold site of Zr, with 7 O at 2.06 to 2.26 Å. One Sc lies on a 7-fold site of Zr, with 7 O at 2.07 to 2.33 Å. Those two atoms are 3.46 Å apart.", "largest_force_eV_per_Å": 0.03, "triplet_above_the_closed_shell_at_this_structure_and_k_point_eV": 4.25, "nearest_and_most_shifted_atoms": {"columns": "atom, x, y and z (Å from the defect's middle), Bader charge (e), and initial-state shift (eV; Hf 4f, O 1s, Sc 2p and Zr 3d) from its own site in the perfect crystal, or for one of the defect's own atoms from its reference", "rows": ["Hf1 -1.330 -0.207 1.087 +2.65 -0.18", "Sc2 1.330 0.208 -1.086 +2.11 +0.01", "O3 -2.544 -1.700 1.832 -1.30 -0.20", "O4 -3.065 0.890 0.815 -1.30 -0.19", "O5 3.052 -0.905 -0.794 -1.29 -0.39", "O6 2.512 1.731 -1.844 -1.30 -0.45", "O7 0.193 -1.355 0.133 -1.35 -0.32", "O8 -0.695 1.261 2.512 -1.36 -0.17", "O9 -2.126 -0.889 -0.784 -1.30 -0.19", "O10 2.095 0.909 0.809 -1.30 -0.34", "O11 0.638 -1.280 -2.527 -1.36 -0.39", "O12 -0.292 1.337 -0.092 -1.36 -0.41", "O13 -0.213 -1.259 2.743 -1.36 -0.16", "O14 0.144 1.297 -2.768 -1.35 -0.38", "Zr15 3.778 -0.216 1.080 +2.65 -0.23", "Zr16 -3.833 0.222 -1.091 +2.65 -0.15", "Zr17 4.221 -2.375 -1.522 +2.65 -0.24"]}, "references": {"Hf_Zr(0)": "One Hf lies on a 7-fold site of Zr, with 7 O at 2.04 to 2.25 Å.", "Sc_Zr(-1)": "One Sc lies on a 7-fold site of Zr, with 7 O at 2.07 to 2.33 Å."}, "primitive_cell_Å": ["5.1534 0.0000 -0.0098", "0.0000 5.2249 0.0000", "-0.8617 0.0000 5.2606"], "supercell_matrix": [[-1, -2, -1], [1, -2, 1], [-2, 1, 1]], "nearest_image_Å": 12.5}, "run_times": ["r²SCAN relaxation in VASP, with core levels and a triplet's single point, 3 runs (144 atoms): 529 to 960 s each on 16 vCPUs (AMD EPYC).", "r²SCAN relaxation of the perfect cell in VASP, with core levels and Bader charges (144 atoms): 405 s on 16 vCPUs (AMD EPYC).", "r²SCAN single point in VASP, and its Bader charges in critic2, 4 runs (144 atoms): 200 to 312 s each on 16 vCPUs (AMD EPYC, Intel Xeon).", "r²SCAN single points without a core hole and with each, in VASP, from a semilocal warm-up, 4 runs (144 atoms): 495 to 1,902 s each on 16 vCPUs (AMD EPYC, Intel Xeon).", "HSE06 single point without a core hole, in VASP, from a semilocal warm-up, 4 runs (144 atoms): 1,070 to 1,444 s each on 16 vCPUs (AMD EPYC, Intel Xeon).", "HSE06 single point with a core hole, in VASP, from a semilocal warm-up, 7 runs (144 atoms): 954 to 1,584 s each on 16 vCPUs (AMD EPYC, Intel Xeon).", "PBEsol single points without a core hole and with each, in VASP, from a semilocal warm-up, 4 runs (144 atoms): 236 to 628 s each on 16 vCPUs (AMD EPYC, Intel Xeon).", "PBEsol single point without a core hole, in VASP, from a semilocal warm-up (144 atoms): 140 s on 16 vCPUs (AMD EPYC)."]}